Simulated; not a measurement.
{"formula": "C10H12ClNO3", "space_group": "P2_1", "property": "refractive index and optical absorption", "method": {"name": "r²SCAN+rVV10 by independent particles, moved to HSE06's gap, without excitons, local fields, phonons or spin–orbit coupling", "program": "dft", "known_error": "In our tests on three crystals of molecules or rare-gas atoms the refractive index was 6 to 9% too high, partly because their relaxed cells are denser than the measured ones."}, "notes": ["Local fields, which are strong in a molecule or a molecular ion, would lower the index most along its bonds, and can halve the birefringence, though they hardly changed a carbonate's.", "The onsets rest on HSE06's gap, which is too narrow in such crystals, and leave out excitons, which lower a real edge and so take back much of that error, or reverse it. In our two tests, that gap lay 0.3 and 0.4 eV above the measured edge of absorption.", "Coordinates of k are in the reciprocal axes of the conventional cell.", "The remaining notes are on the crystal's structure and ground state.", "In a crystal of molecules, the gap in r²SCAN+rVV10 was typically 35 to 45% narrower than by G₀W₀ in our tests."], "values": {"refractive_index_at_long_wavelengths": 1.69, "electronic_permittivity": 2.87, "refractive_index_at_589_nm": 1.72, "refractive_index_at_589_nm_by_polarisation": {"along b": 1.61, "at 34° from c": 1.7, "at 40° from a": 1.85}, "birefringence_at_long_wavelengths": 0.22, "birefringence_at_589_nm": 0.244, "abbe_number": 35, "onset_of_direct_absorption_at_1_per_μm_eV": 4.75, "onset_above_band_gap_eV": 0.0, "onset_of_direct_absorption_at_10_per_μm_eV": 5.31, "direct_absorption_at_589_nm_per_μm": 0, "efficiency_of_an_ideal_solar_cell_0.5_μm_thick_by_direct_absorption_percent": 0.0}, "structure": {"cell": {"a": 7.098, "b": 7.343, "c": 9.437, "beta": 95.55}, "sites": [["C", "2a", 0.0717, 0, 0.3965], ["C", "2a", 0.1083, 0.6723, 0.8102], ["C", "2a", 0.1177, 0.5506, 0.6784], ["C", "2a", 0.1183, 0.0437, 0.5386], ["C", "2a", 0.1427, 0.5388, 0.9351], ["C", "2a", 0.2072, 0.9081, 0.3255], ["C", "2a", 0.2814, 0.4063, 0.8763], ["C", "2a", 0.2883, 0.2207, 0.945], ["C", "2a", 0.3825, 0.8688, 0.396], ["C", "2a", 0.4134, 0.9228, 0.5375], ["H", "2a", 0.025, 0.2466, 0.1904], ["H", "2a", 0.0125, 0.4635, 0.9499], ["H", "2a", 0.0188, 0.1134, 0.6001], ["H", "2a", 0.1451, 0.1634, 0.9337], ["H", "2a", 0.1763, 0.8636, 0.2161], ["H", "2a", 0.2037, 0.6137, 0.6012], ["H", "2a", 0.2235, 0.7717, 0.8183], ["H", "2a", 0.3429, 0.6199, 0.0806], ["H", "2a", 0.3361, 0.235, 0.0582], ["H", "2a", 0.3637, 0.0708, 0.786], ["H", "2a", 0.4244, 0.4665, 0.8843], ["H", "2a", 0.493, 0.8009, 0.3449], ["O", "2a", 0.2036, 0.6203, 0.0663], ["O", "2a", 0.2104, 0.3847, 0.7305], ["O", "2a", 0.416, 0.101, 0.8845], ["N", "2a", 0.2873, 0.0058, 0.6084], ["Cl", "2a", 0.3687, 0.3785, 0.3678]], "relaxed_in": "r²SCAN+rVV10", "starting_structure": "a measured one from the Crystallography Open Database"}, "ground_state": {"method": "r²SCAN+rVV10", "program": "dft", "energy_above_hull_meV_per_atom": 264, "magnetic_order": "none"}, "notes_on_the_results": {"notes": ["Every transition is moved up by 1.09 eV, which makes the least direct gap 4.75 eV, as in HSE06. That is also its band gap.", "The transition across r²SCAN+rVV10's least direct gap, at the zone-boundary point k = (0, 0, 0.5), is weak: its Kane energy 2|p|²/m is 0.23 eV, as a mean over polarisations. The first transition at that point whose mean Kane energy is 1 eV or more lies 0.55 eV higher.", "Some polarisation reaches 1 per μm at 4.75 eV, and at 4.86 eV all of them do, a spread of 0.10 eV. The first polarisation lies nearly perpendicular to the bc plane and the last along c, 88° apart.", "Up to 12 eV, the mean ε₂, smoothed by 0.1 eV, has 6 peaks, of which the lowest in energy and the most prominent are 3.0 at 5.7 eV, 2.0 at 6.3 eV, 1.8 at 6.7 eV and 2.0 at 7.2 eV."]}, "run_times": {"this_property": ["HSE06 single point with band energies (54 atoms, 12 k-points, bands at 7 k-points): 27 s on 16 vCPUs (AMD EPYC).", "r²SCAN+rVV10 single point with independent-particle optics (54 atoms, 36 k-points, 18-point k-mesh for the optics, 206 bands, k·p interpolation between the k-points): 30 s on 16 vCPUs (AMD EPYC).", "r²SCAN+rVV10 single point with independent-particle optics (54 atoms, 36 k-points, 1 k-point for the optics, 80 empty bands): 29 s on 16 vCPUs (Intel Xeon).", "Together these used 23 vCPU-minutes."]}}